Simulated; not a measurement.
{"formula": "Bi6IrO12", "space_group": "R-3", "property": "magnetic ground state among collinear orders", "method": {"name": "r²SCAN", "program": "dft", "known_error": "On insulators without a U in our tests, it told rightly whether a magnet has a net moment or is an antiferromagnet in 124 of 135, missed measured ordered moments by 0.4 μB on average, and gave an order to 9 of 22 that really have none. Its competing phases and elements may have used one too. Put on one zero, their energies agreed within 0.13 meV per atom in nine of ten, but about one magnetic run in fifty ended in another state."}, "notes": ["The moments are spins alone, and a site's is that within a sphere whose radius is about 0.4 of its atom's shortest bond. That holds only a third to three quarters of a 4d or 5d ion's spin.", "A label such as O2 counts that element's sites, in the structure's order.", "The values with spin–orbit coupling rest on a further run, with no atom moved and the spins started along c. All the others leave it out.", "The ground state's band edges weren't searched for again with spin–orbit coupling, so its gap with that may be too wide. The ground state's two gaps alone don't show whether spin–orbit coupling has inverted the bands.", "With spin–orbit coupling a gap in r²SCAN is usually too narrow, unless the bands are inverted, so it needn't be nearer the real one than the gap without.", "The magnetic orders were compared without spin–orbit coupling, which is strong on Ir, and can change which is lowest."], "caution": "Some of these results are doubtful; see the notes after them.", "values": {"magnetic_order": "antiferromagnetic", "kind_of_order_is_decided_in_this_method": true, "net_moment_μB_per_formula_unit": 0.0, "site_moments_μB": {"Ir": [1.01, -1.01], "O2": [0.15, -0.15]}, "with_spin_orbit": {"sizes_of_spin_moments_μB": {"Ir": 0.9}}, "without_it_on_the_same_k_points": {"sizes_of_spin_moments_μB": {"Ir": 1.01}}, "list_of_orders": [{"order": "the ground state's order (spins opposed in all of the Ir–Ir pairs at 6.74 Å)", "energy_meV_per_magnetic_atom": -80}, {"order": "spins opposed in 2/3 of the Ir–Ir pairs at 6.74 Å", "energy_meV_per_magnetic_atom": -50}, {"order": "spins opposed in 1/3 of the Ir–Ir pairs at 6.74 Å", "energy_meV_per_magnetic_atom": -31}, {"order": "parallel spins", "energy_meV_per_magnetic_atom": 0}]}, "structure": {"cell": {"a": 10.344, "c": 9.329}, "sites": [["Bi", "18f", 0.0484, 0.2416, 0.6583], ["Ir", "3a", 0, 0, 0], ["O", "18f", 0.0399, 0.2027, 0.3888], ["O", "18f", 0.0452, 0.1748, 0.8856]], "relaxed_in": "r²SCAN", "starting_structure": "a calculated one from the Alexandria database"}, "ground_state": {"method": "r²SCAN", "program": "dft", "energy_above_hull_meV_per_atom": 17}, "notes_on_the_results": {"notes": ["By their coarse meshes of k-points, the list's energies can be several meV off.", "Spins are opposed in all of the Ir–Ir pairs at 6.73 Å and in none at 8.62 Å. The spins form alternating (001) layers, 3.1 Å apart.", "This is the lowest state found from five collinear starts. The list's distances and energies, per Ir, are from rougher runs with fewer k-points, on the structure relaxed from parallel spins. With the two compared states relaxed and with the full k-points, this state lies 83 meV per Ir below parallel spins. The list leaves out the state without moments, which lies at +302.", "Without a U, the gap in r²SCAN of a compound with moments on an open d shell can be several times too narrow."]}}